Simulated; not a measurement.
{"formula": "Y3Fe", "space_group": "Pnma", "property": "plasma frequency and Fermi velocity", "method": {"name": "r²SCAN", "program": "The DFT code and BoltzTraP2 26.3.1", "known_error": "In our tests on 28 metals, its plasma frequencies missed the measured ones by 13% in the median and were mostly too high, most of all in the magnets Fe and FeSn, at 1.7 and 2.6 times the measured."}, "notes": ["BoltzTraP2 interpolated the bands from 581 irreducible k-points. The sums over the Fermi surface are at 300 K, without spin–orbit coupling. The plasma frequency is Drude's, unscreened. All electrons are taken to have one mean free path λ, which isn't calculated. Correlations that make electrons heavier are left out.", "These are the figures of the magnetic order that is given, and can change much with that order.", "The remaining notes are on the crystal's structure and ground state.", "r²SCAN puts the magnetic metals Cr, Fe and Co too low in energy beside many of their compounds, so one that has been made can seem unstable, most of all where that element is among its competing phases.", "r²SCAN can give a metal moments that are too large, or that the real one lacks, and can choose the wrong order."], "values": {"plasma_frequency_eV": 1.16, "rms_fermi_velocity_1e5_m_per_s": 1.25, "resistivity_times_mean_free_path_1e-16_ohm_m2": 49.9, "lowest_plasma_frequency_eV": 1.08, "highest_plasma_frequency_eV": 1.26, "resistivity_times_mean_free_path_along_best_axis_1e-16_ohm_m2": 41.3, "resistivity_times_mean_free_path_along_worst_axis_1e-16_ohm_m2": 55.8}, "structure": {"cell": {"a": 7.265, "b": 9.333, "c": 6.455}, "sites": [["Y", "4c", 0.0437, 0.25, 0.1281], ["Y", "8d", 0.1781, 0.0625, 0.6704], ["Fe", "4c", 0.389, 0.25, 0.9631]], "relaxed_in": "r²SCAN", "starting_structure": "a calculated one from the Alexandria database"}, "ground_state": {"method": "r²SCAN", "program": "dft", "energy_above_hull_meV_per_atom": 132, "magnetic_order": "antiferromagnetic"}, "notes_on_the_results": {"notes": ["The plasma frequency is 1.26 eV along c, 1.12 along b and 1.08 along a, with a root mean square of 1.16. On their own k-mesh, these sums have 0.90 states per eV and atom at the Fermi level.", "The resistivity times λ is 41.3 × 10⁻¹⁶ Ω m² along c, 55.7 along b and 55.8 along a, with a harmonic mean of 49.9."]}, "run_times": {"this_property": ["r²SCAN single point with band energies, 8 runs (16 atoms, 200 k-points, spin-polarised): from 58 s (bands at 96 k-points) to 2.9 min (bands at 320 k-points) on 16 vCPUs (AMD EPYC), summing to 15 min.", "BoltzTraP2, band interpolation and Boltzmann transport, 4 runs (16 atoms): from 4 s (22 bands, 42 irreducible k-points) to 5 s (24 bands, 581 irreducible k-points) on 4 vCPUs (AMD EPYC), summing to 18 s.", "Together these used 4.1 vCPU-hours."]}}